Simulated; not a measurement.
{"step": "Ru(PhEt)(chd)* + O* → Ru(cyclo[C(CH2CH2)CHCHCHCHCH])(chd)* + OH*", "covered_by": "O*, 10 in the cell, or 5.9 a nm²", "abbreviations": {"PhEt": "ethylbenzene, C8H10", "chd": "1,3-cyclohexadiene, C6H8"}, "face": "Ru(10-15)", "about": "Part of a network of reactions for the thermal atomic layer deposition of Ru on itself. The slab was cut from the crystal at rev-vdW-DF2's lattice (a = 2.711, c = 4.276 Å), and is 7.2 Å thick, with its lowest 50% of atoms held. It has narrow (0001) terraces, between steps of both close-packed sorts. In rev-vdW-DF2's tests of this slab with Cl, CO and an adatom, a finer k-mesh than the energies' moved an energy of adsorption by up to 0.01 eV (0.6%), a wider cell (where the site was the same) by 0.01 eV (0.6%), and more held layers by 0.13 eV (7.0%), where the percentages are of those energies' mean size.", "method": "Plane-wave PAW DFT in our DFT code. rev-vdW-DF2 made the structures and vibrations, from starts that learned potentials proposed, and r²SCAN+rVV10, optB88-vdW and RPBE are single points on those structures. optB88-vdW is close kin to rev-vdW-DF2, so their agreement shows little. RPBE has no dispersion, so it binds large fragments too weakly, to the slab and to each other. A star marks what is adsorbed. Energies are electronic, with no zero-point energy unless they say so. PET-MAD ran with D3 dispersion. The slab is Ru100, with its lowest 50 atoms held, in a cell of 1.69 nm² by 25 Å, with a dipole correction. Its k-mesh is 2×2 shifted for structures and 2×2 shifted for energies, which are extrapolated from a Gaussian smearing of 0.2 eV. Each energy had a search for lower electronic states. rev-vdW-DF2's also tested for a magnet, and the other methods have spin only where it found one. In a bond or a structure the slab's atoms are marked (s) and the layer's (l), and z is from the slab's highest atom under the layer alone. Atoms count as bonded within 1.22 times the sum of their covalent radii plus 0.1 Å, and hollows of different stacking aren't told apart. Wavenumbers are with the slab held still, so by the reduced mass the stretch of a bond to one of its atoms is too low, by up to about half where that atom is much the lighter. The layer is held still too, so the stretch of a heavy atom's bond to one of its light atoms can be several times too low. The layer's copies are spectators, and whatever the equation names is added to them. Every structure has that same count, which stay whole on the slab but are arranged anew, and its energy is taken against the layer alone, as its own search arranged it, which needn't be the lowest way. What is added can squeeze the spectators into the rest of a small cell, which can cost more than on a wide face at this coverage. Only a metal atom that is added, bare or in a complex, may bond to spectators, and not if one of its ligands is their like. Any other bond to one counts as another species, and so as another step. Whether such a layer would form, or last at a process's temperature, isn't tested here. Each reactant and product is at its lowest found, in a cell of its own with the whole layer. But Ru(PhEt)(chd)* was sought by landing the free molecule, so a lower form may lie behind a barrier. A path may pass through such a form, and the values still count from the given one.", "the_layer_alone_in_rev-vdW-DF2": {"copies_by_their_bonds": {"O to 3 Ru": 8, "O to 2 Ru": 2}}, "search": "The learned potential PET-MAD began 18 scans and 40 guesses with the bonds half made, tried tops in 64 further arrangements of the spectators, and refined the lowest. A further search put DFT's top on the clean face among the spectators. Another search began from a low pose of Ru(PhEt)(chd)* that DFT had relaxed. DFT tried only the lowest few paths, and a lower one may exist. Moves between sites, of the spectators too, are taken to be faster than the step.", "known_errors": ["Against 15 barriers of small molecules on Ru, Rh, Ir and NiAl, derived from measurements (three are those of functionals that match molecular beams, one of them RPBE), the mean absolute error was 0.41 eV (46% of the mean size) in rev-vdW-DF2, 0.50 (55%) in r²SCAN+rVV10, 0.35 (39%) in optB88-vdW and 0.16 (18%) in RPBE. On average rev-vdW-DF2 put the 7 from the gas 0.56 eV (77%) too low, the 5 splittings on the surface 0.29 eV (31%) too low and the 3 recombinations 0.28 eV (22%) too high. In rev-vdW-DF2, 29 differences between them of over 0.2 eV (0.87 on average) were 58% off, and 86% had the right sign. So rev-vdW-DF2 missed our pass mark (0.2 eV and 25%, with differences under 50% off and 85% right in sign). RPBE met it. Trends between faces are barely tested. No measured case had a halogen, a precursor or a large ligand, or was on Mo or a silicide.", "In all 26 whole reactions that were checked against tabulated enthalpies (of metal halides, carbonyls and RuO₄), all four methods put the way from the gaseous precursor to the film too far uphill, by a mean 1.6 to 1.9 eV a molecule (47% to 57% of the mean size). Their spread doesn't show this error, and how it's shared among the steps is unknown.", "That check is of clean faces. Among spectators only two values were checked, water's binding among O on Ru and CO's barrier to burning among O on Rh (with 0.44 of a layer, against the measured 0.5), and the mean absolute error was 0.18 eV (20% of the mean size) in rev-vdW-DF2, 0.33 (37%) in r²SCAN+rVV10, 0.18 (21%) in optB88-vdW and 0.27 (30%) in RPBE. These are too few for a pass.", "A lower arrangement may exist. A fragment that is no step's reactant has seldom had such a start.", "Of 161 random states and tops on covered faces, a search twice as long from another seed found one lower by over 0.1 eV for 29 (18%), by 1.12 eV at most, and only a higher one for 25. It found one for 1 of the 2 that had none.", "In 14 random cases with no spin in the narrower cells, VASP's r²SCAN+rVV10 gave the saddles' heights over their two ends within 0.008 eV of this program's on average (1.0% of their mean size), and 0.04 eV at worst."], "outcome": "The top is a saddle that was converged on DFT's forces, with a negative curvature along its mode. DFT relaxations from its two sides gave the structures before and after it. Those could stop at 0.05 eV/Å, so either may be a shelf and no true minimum.", "top_above_the_reactants_eV": {"covered": {"rev-vdW-DF2": 2.33, "r²SCAN+rVV10": 2.33, "optB88-vdW": 2.44, "RPBE": 2.86, "range": "0.53 eV, 21% of their mean size (0.11 eV without RPBE)"}, "clean": {"rev-vdW-DF2": 1.67, "r²SCAN+rVV10": 1.73, "optB88-vdW": 1.8, "RPBE": 2.36}}, "rise_of_the_top_from_the_clean_face_eV": {"rev-vdW-DF2": 3.69, "r²SCAN+rVV10": 3.89, "optB88-vdW": 3.45, "RPBE": 4.02, "range": "0.57 eV, 15% of their mean size (0.44 eV without RPBE)", "signs": "agree"}, "rates": {"about": "By transition-state theory, at kT/h over the highest in free energy of the top and the two sides, with no tunnelling, diffusion or count of equivalent paths. Where two fragments meet, a constant is per site, and is to be multiplied by both coverages. The adsorbate's atoms vibrate harmonically on a rigid slab, with imaginary modes and those under 50 cm⁻¹ raised to that, which understates the entropy of what is loosely bound. They leave out the layer's own vibrations and the entropy of its arrangements. The products apart have no energy here, so no rise to them is counted.", "°C": [200, 300, 400], "forward": {"rev-vdW-DF2_zero_point_change_to_the_top_eV": -0.18, "rev-vdW-DF2_prefactor_over_the_top_at_300_°C_per_s": "1.4e+12", "log10_rate_constant_per_s": {"rev-vdW-DF2": [-10.9, -6.8, -4.0], "r²SCAN+rVV10": [-10.8, -6.8, -3.9], "optB88-vdW": [-12.1, -7.8, -4.8], "RPBE": [-16.5, -11.4, -7.9], "range": [5.7, 4.6, 4.0], "range_without_RPBE": [1.3, 1.0, 0.9]}}}, "in_rev-vdW-DF2": {"apart": {"Ru(PhEt)(chd)*": "Ru to 5 Ru; C to 1 Ru (×7); C to 2 Ru", "O*": "O to 3 Ru"}, "along_the_path": {"before": {"eV_against_the_top_on_the_structures_mesh": -1.48, "parting_C2–H5_Å": 1.1, "forming_H5–O34_Å": 2.27, "bonded": "Ru to 5 Ru; C to 1 Ru (×9); O to 2 Ru"}, "top": {"eV_against_the_top_on_the_structures_mesh": 0.0, "parting_C2–H5_Å": 1.46, "forming_H5–O34_Å": 1.19, "bonded": "Ru to 5 Ru; C to 1 Ru (×10); O to 2 Ru"}, "after": {"eV_against_the_top_on_the_structures_mesh": -1.05, "parting_C2–H5_Å": 3.14, "forming_H5–O34_Å": 0.98, "bonded": "Ru to 5 Ru; C to 1 Ru (×9); O to 2 Ru"}}, "at_the_top": {"bonds_to_the_slab_Å": {"Ru1–Ru(s)": [2.48, 2.5, 2.63, 2.66, 2.67], "C2–Ru(s)": [2.38], "C9–Ru(s)": [2.29], "C10–Ru(s)": [2.21], "C12–Ru(s)": [2.51], "C14–Ru(s)": [2.18], "C16–Ru(s)": [2.31], "C18–Ru(s)": [2.29], "C20–Ru(s)": [2.24], "C22–Ru(s)": [2.4], "C32–Ru(s)": [2.18], "O34–Ru(s)": [1.93, 2.09]}, "own_bonds_Å": {"C2–C6": 1.52, "C6–C9": 1.51, "C9–C10": 1.46, "C10–C12": 1.44, "C12–C14": 1.44, "C14–C16": 1.44, "C9–C18": 1.43, "C16–C18": 1.46, "C20–C22": 1.47, "Ru1–C24": 2.1, "C22–C24": 1.46, "C24–C26": 1.53, "C26–C29": 1.54, "C20–C32": 1.43, "C29–C32": 1.51, "H5–O34": 1.19}, "bader_charge_e": -0.92, "bader_charges_e": {"Ru1": 0.29, "C2": -0.34, "C6": 0.07, "C9": -0.06, "C10": -0.12, "C12": -0.13, "C14": -0.12, "C16": -0.14, "C18": -0.1, "C20": -0.17, "C22": -0.13, "C24": -0.15, "C26": 0.01, "C29": 0.06, "C32": -0.12, "O34": -0.94}, "work_function_eV": {"the_layer_alone": 5.87, "with_it": 4.63}, "wavenumbers_cm-1": "1366i 88 97 106 118 133 157 163 179 184 186 194 207 227 247 253 284 294 313 316 317 397 409 432 467 477 490 512 547 553 560 566 619 657 702 734 776 781 789 797 830 835 843 861 865 874 876 892 918 921 960 969 972 986 1007 1016 1040 1056 1093 1101 1110 1146 1148 1163 1179 1184 1209 1243 1280 1283 1286 1288 1317 1322 1325 1343 1352 1374 1381 1388 1399 1411 1421 1429 1436 2886 2887 2890 2902 2920 2930 2935 2952 2959 2962 2968 2979 3030 3036 3060 3087 3095", "to_the_nearest_spectators_Å": ["H28–O(l) 2.04", "H4–O(l) 2.09", "H11–O(l) 2.23"], "structure_Å": "Ru1 0.00 0.00 0.56; C2 2.90 5.02 1.40; H3 3.29 5.94 1.85; H4 1.91 5.37 1.07; H5 4.31 4.84 1.06; C6 2.67 3.91 2.42; H7 3.48 3.92 3.17; H8 1.72 4.06 2.95; C9 2.69 2.54 1.79; C10 3.97 2.12 1.23; H11 4.81 2.80 1.39; C12 4.31 0.72 1.23; H13 5.39 0.46 1.22; C14 3.39 -0.27 1.72; H15 3.78 -1.23 2.06; C16 2.05 0.13 2.07; H17 1.49 -0.57 2.68; C18 1.73 1.55 2.15; H19 0.90 1.86 2.80; C20 -3.29 -1.86 1.78; H21 -4.32 -1.61 2.10; C22 -2.36 -0.73 1.66; H23 -2.82 0.25 1.81; C24 -1.00 -0.84 2.20; H25 -0.79 -0.05 2.94; C26 -0.44 -2.22 2.53; H27 0.22 -2.13 3.41; H28 0.21 -2.57 1.71; C29 -1.48 -3.32 2.80; H30 -1.02 -4.31 2.60; H31 -1.72 -3.33 3.88; C32 -2.81 -3.18 2.10; H33 -3.58 -3.86 2.48; O34 5.48 5.01 1.18; Ru(s) -0.83 1.32 -1.56; Ru(s) 0.44 -1.06 -1.64; Ru(s) -2.14 -0.92 -0.72; Ru(s) 1.17 2.35 0.08; Ru(s) 2.38 -0.13 -0.20; Ru(s) 2.50 4.62 -0.91; Ru(s) 3.64 2.18 -0.96; Ru(s) 5.03 -0.12 -1.02; Ru(s) -3.27 -3.18 -0.03; Ru(s) 6.85 3.99 -0.01; Ru(s) 5.66 6.43 -0.11; O(l) 0.78 -3.86 0.24; O(l) 0.15 6.46 0.81; O(l) 7.04 2.63 1.27"}}, "notes": ["Some of the clean face's values are from a cell of another width."], "doubts": ["Some of these results are doubtful; see the notes after them."], "notes_on_the_results": {"doubts": ["Ru(PhEt)(chd)* is 0.27 eV higher in rev-vdW-DF2 in the lowest pose found with no bond past the usual limit.", "Ru(PhEt)(chd)* on the clean face is 0.23 eV higher in rev-vdW-DF2 in the lowest pose found with no bond past the usual limit.", "Ru(PhEt)(chd)* on the clean face has a ring that lies on the slab, and holds its Ru by only one carbon, so it's well on the way to splitting.", "In rev-vdW-DF2 1 of 3 starts of Ru(PhEt)(chd)* on the clean face didn't stay as they were. The lowest of those became Ru(PhEt)* + chd*, 0.43 eV above the given state, which may be short-lived."]}, "run_times": ["a search for a fragment's layers with the learned potential PET-MAD (140 atoms): 4,876 s on 16 vCPUs (AMD EPYC).", "anneals by molecular dynamics, and relaxations with a learned potential, and not DFT (110 atoms): 48 s on one shared H100.", "relaxations with a learned potential, and not DFT (110 atoms): 1 s on one shared H100.", "rev-vdW-DF2 relaxation of a slab in our DFT code, 5 runs (110 atoms): 116 to 257 s each on 16 vCPUs (AMD EPYC, Intel Xeon).", "rev-vdW-DF2 single point on a slab in our DFT code, with a search for lower electronic states, 4 runs (110 to 144 atoms): 81 to 1,042 s each on 16 vCPUs (AMD EPYC).", "a search for a fragment's poses with the learned potential PET-MAD (133 atoms): 1,886 s on 16 vCPUs (AMD EPYC).", "a search for a step's saddles with the learned potential PET-MAD, 4 runs (134 to 144 atoms): 1,076 to 4,406 s each on 16 vCPUs (AMD EPYC, Intel Xeon).", "a search for a fragment's poses among spectators with the learned potential PET-MAD (143 atoms): 2,244 s on 16 vCPUs (AMD EPYC).", "rev-vdW-DF2 search for a saddle and its ends in our DFT code, with the learned potential PET-MAD choosing the steps, 5 runs (144 atoms): 1,607 to 3,592 s each on 16 vCPUs (AMD EPYC, Intel Xeon).", "r²SCAN+rVV10 single point on a slab in our DFT code, with a search for lower electronic states, 2 runs (110 to 144 atoms): 335 to 653 s each on 16 vCPUs (AMD EPYC, Intel Xeon).", "optB88-vdW single point on a slab in our DFT code, with a search for lower electronic states, 2 runs (110 to 144 atoms): 96 to 123 s each on 16 vCPUs (AMD EPYC, Intel Xeon).", "RPBE single point on a slab in our DFT code, with a search for lower electronic states, 2 runs (110 to 144 atoms): 61 to 78 s each on 16 vCPUs (AMD EPYC).", "rev-vdW-DF2 relaxation of a held top in our DFT code, with the learned potential PET-MAD choosing the steps, 2 runs (144 atoms): 183 to 268 s each on 16 vCPUs (AMD EPYC, Intel Xeon).", "rev-vdW-DF2 force constants of an adsorbate by finite differences in our DFT code, 6 runs (144 atoms): 1,410 to 2,936 s each on 16 vCPUs (AMD EPYC, Intel Xeon)."]}